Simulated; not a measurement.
{"formula": "ScZr2In", "space_group": "P4/mmm", "property": "optical response and colour of a metal", "method": {"name": "r²SCAN", "program": "dft", "known_error": "In our tests on 21 metals, its reflectance near 633 nm missed the measured one by 4 percentage points in the median, but by 19 to 28 in copper, TiN and AuAl₂, and in an earlier test by 38 in VN."}, "notes": ["The spectrum is that of independent particles, without local fields or spin–orbit coupling. The free electrons' damping isn't calculated, but taken as 0.1 eV. The transitions between bands are smeared by 0.1 eV, and their lifetimes, which would smooth peaks and dips, are left out.", "A reflectance is a flat surface's at normal incidence, and the colour is that of its mirror reflection in daylight. They and ε are means over polarisations. The film is free-standing and has that mean ε, and the sunlight is AM1.5G. The sphere is far smaller than the wavelength, and a value for a range is a mean over photon energy.", "These are the figures of the magnetic order that is given, and can change much with that order. The plasma energy and colour can be far off if the moments are false.", "The lowest plasmon is taken as the first energy at which ε₁ rises through zero with an ε₂ under 2, or under 5 if that zero is sharp. The strongest peak of energy loss can lie far higher. Over 8 eV ε₁ often grazes zero, so the plasmon can be many eV wide, and another zero could have counted. Its energy hasn't been tested against measurement."], "caution": "The crystal's structure or ground state is in some doubt; see the notes after the results.", "values": {"unscreened_plasma_energy_of_free_electrons_eV": 2.92, "least_unscreened_plasma_energy_over_polarisations_eV": 2.71, "polarisation_of_plasmon_and_onset": "across c", "lowest_plasmon_eV": 14.8, "interband_onset_eV": null, "reflectance_percent": {"450 nm": 50, "550 nm": 55, "633 nm": 66, "650 nm": 66}, "permittivity_at_633_nm": {"ε1": -10, "ε2": 20}, "interband_ε2": {"0.5 eV": 65, "0.75 eV": 59, "1 eV": 42, "1.25 eV": 31, "1.5 eV": 34, "2 eV": 19, "3 eV": 11, "5 eV": 5.9}, "plasmonic_quality_−ε1/ε2_at_633_nm": 0.49, "colour_CIELAB": {"L*": 80, "a*": 5, "b*": 6, "C*": 8}, "sunlight_absorbed_by_an_opaque_piece_percent": 39, "daylight_through_a_10_nm_film_percent": 28, "width_of_hyperbolic_range_eV": 0.0, "absorption_of_a_small_sphere_in_water_um2_per_um3": {"400 to 700 nm": 19, "700 to 1350 nm": 4.1}, "mean_interband_ε2_from_800_to_2500_nm": 45}, "structure": {"cell": {"a": 4.443, "c": 4.551}, "sites": [["Sc", "1a", 0, 0, 0], ["Zr", "2e", 0, 0.5, 0.5], ["In", "1c", 0.5, 0.5, 0]], "relaxed_in": "r²SCAN", "starting_structure": "a calculated one from the Alexandria database"}, "ground_state": {"method": "r²SCAN", "program": "dft", "energy_above_hull_meV_per_atom": 40, "magnetic_order": "antiferromagnetic"}, "notes_on_the_results": {"notes": ["The free electrons' plasma energy is 2.92 eV (3.0 across c and 2.7 along c). The plasmon is given for light polarised across c, where the crystal conducts best. That polarisation's ε₁ first rises through zero at 0.42 eV, but with an ε₂ of 79 that is too damped to count as a plasmon. The lowest zero that is sharp, or has little loss, is the plasmon at 14.80 eV.", "Up to 8 eV, the mean ε₂ of the transitions between bands has a local peak of 9.6 at 6.3 eV. For light polarised across c, the ε₂ of the transitions between bands is already over 1 at 0.3 eV, the lowest energy that is looked at, so no onset is given. A clear window, in which it stays under 1 just above the plasmon, is looked for only where the plasmon lies under 5 eV.", "At 633 nm, depending on the polarisation, it reflects 68% across c and 62% along c, a contrast of 5 points by the unrounded values.", "Between 0.5 and 5 eV, a small sphere of it in water absorbs with its most prominent peak at 4.80 eV, where its cross-section for each volume is 77 μm² per μm³ and ε is −0.90 + 4.6i for the polarisation that absorbs most. The sphere's plasmon needs ε₁ near −3.5 and a small ε₂.", "From 0.76 eV to 1.71 eV, ε₁ is negative for one polarisation and positive for another, and that is the widest of several such stretches. But to count as hyperbolic it has to be larger in size than ε₂ in both, and no such range is 0.05 eV wide. Within that stretch it comes nearest at 1.09 eV, where ε is −8.4 + 41i across c and 6.2 + 30i along c.", "The remaining notes are on the crystal's structure and ground state.", "Another structure of this formula, one from Alexandria in space group I4/mmm, lies 5 meV per atom below the crystal.", "DFT often gives a metal weak moments that the real one lacks, so this one's may not be real."]}, "run_times": {"this_property": ["r²SCAN single point with independent-particle optics (8 atoms, 1,210 k-points, 605-point k-mesh for the optics, 130 bands, k·p interpolation between the k-points, spin-polarised): 61 s on 16 vCPUs (AMD EPYC)."]}}